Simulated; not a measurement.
{"formula": "Na2LaYS4", "space_group": "P2/m", "property": "electric field gradients and quadrupole couplings", "method": {"name": "r²SCAN", "program": "dft", "known_error": "In our tests on 74 crystals, 83 quadrupole couplings of various elements lay typically 10% from the measured ones, and within 25% four times in five, though small ones can be far off."}, "notes": ["The gradients are for atoms at rest. Vzz is the tensor's principal value of largest size. A coupling is the size of eQVzz/h, for the isotope's tabulated quadrupole moment Q (Stone, IAEA, INDC(NDS)-0833, 2021). A site's number counts its element's sites in the structure's order.", "The remaining notes are on the crystal's structure and ground state.", "The gap in r²SCAN is typically 20 to 30% too narrow, by our tests."], "caution": "Some of these results are doubtful; see the notes after them.", "structure": {"cell": {"a": 7.034, "b": 4.099, "c": 7.109, "beta": 109.67}, "sites": [["Na", "1a", 0, 0, 0], ["Na", "1f", 0, 0.5, 0.5], ["La", "1e", 0.5, 0.5, 0], ["Y", "1g", 0.5, 0, 0.5], ["S", "2m", 0.2653, 0, 0.7431], ["S", "2n", 0.27, 0.5, 0.2671]], "relaxed_in": "r²SCAN", "starting_structure": "a calculated one from the Alexandria database"}, "values": {"sites": {"Na1": {"Vzz_1e21_V_per_m2": -0.096, "asymmetry": 0.73, "Vzz_axis": "at 45° to its shortest bond (to S)", "isotope": "23Na", "quadrupole_coupling_size_MHz": 0.243, "highest_NQR_line_MHz": 0.132}, "Na2": {"Vzz_1e21_V_per_m2": -0.125, "asymmetry": 0.82, "Vzz_axis": "at 37° to its shortest bond (to S)", "isotope": "23Na", "quadrupole_coupling_size_MHz": 0.315, "highest_NQR_line_MHz": 0.174}, "La": {"Vzz_1e21_V_per_m2": 5.37, "asymmetry": 0.47, "isotope": "139La", "quadrupole_coupling_size_MHz": 26.7, "highest_NQR_line_MHz": 5.6}, "Y": {"Vzz_1e21_V_per_m2": 2.0, "asymmetry": 0.13}, "S1": {"Vzz_1e21_V_per_m2": 1.64, "asymmetry": 0.46, "isotope": "33S", "quadrupole_coupling_size_MHz": 2.76, "highest_NQR_line_MHz": 1.42}, "S2": {"Vzz_1e21_V_per_m2": -1.74, "asymmetry": 0.52, "isotope": "33S", "quadrupole_coupling_size_MHz": 2.93, "highest_NQR_line_MHz": 1.53}}}, "ground_state": {"method": "r²SCAN", "program": "dft", "energy_above_hull_meV_per_atom": 12, "magnetic_order": "none"}, "notes_on_the_results": {"notes": ["Where the asymmetry is near 1, Vzz's sign and axis say little."]}, "run_times": {"this_property": ["r²SCAN single point with electric field gradients (8 atoms, 224 k-points): 18 s on 4 vCPUs (Intel Xeon)."]}}